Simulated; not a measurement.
{"formula": "W2C", "space_group": "Pbcn", "property": "phonon-limited electrical resistivity", "method": {"name": "Harmonic phonons and their coupling to the electrons by linear response in r²SCAN, without spin–orbit coupling, and then the Boltzmann equation, whose result our own script scales to the converged plasma energy", "program": "dft", "known_error": "In our tests it gave 0.35 to 1.6 times the measured resistivities of 37 compounds, and typically 0.85 times."}, "notes": ["The mesh of phonons stands for a supercell 11 Å wide. The electrons' smearing of 0.4 eV, with which the phonons were calculated, can hide a weak charge-density wave. For the sums over the Fermi surface, the phonons and their coupling were interpolated onto a much denser mesh.", "The resistivity that is given without an axis is the inverse of the conductivity's mean over directions, the mean free path is a mean too, and the plasma energy a root mean square.", "Spin–orbit coupling is left out, which may matter with W.", "In our tests on 20 superconductors, λ in r²SCAN was typically 1.5 times the value inferred from experiment."], "values": {"resistivity_300K_microohm_cm": 33, "resistivity_by_axis_300K_microohm_cm": {"a": 27, "b": 45, "c": 30}, "resistivity_rise_300K_percent_per_K": 0.38, "resistivity_77K_microohm_cm": 5.3, "resistivity_of_8nm_wire_along_best_of_three_axes_300K_microohm_cm": 37, "current_weighted_mean_free_path_300K_nm": 3.6, "drude_lifetime_300K_fs": 5.9, "electronic_thermal_conductivity_by_wiedemann_franz_300K_W_per_m_K": 22, "plasma_energy_eV": 5.1, "plasma_energy_by_axis_eV": {"a": 5.5, "b": 4.3, "c": 5.2}, "root_mean_square_fermi_speed_1e6_m_per_s": 0.51, "states_of_both_spins_at_fermi_level_per_eV_per_atom": 0.47, "electron_phonon_coupling_lambda": 0.77, "transport_electron_phonon_coupling": 0.77, "phonon_energy_below_which_half_of_the_transport_coupling_lies_meV": 16, "phonon_energy_below_which_half_of_the_resistivity_at_77K_lies_meV": 14}, "measured": ["Measured: resistivity 76 μΩ cm (orthorhombic)."], "structure": {"cell": {"a": 4.716, "b": 6.079, "c": 5.207}, "sites": [["W", "8d", 0.244, 0.1232, 0.0811], ["C", "4c", 0, 0.3788, 0.25]], "relaxed_in": "r²SCAN", "starting_structure": "a calculated one from the Materials Project"}, "ground_state": {"method": "r²SCAN", "program": "dft", "energy_above_hull_meV_per_atom": 110, "magnetic_order": "none"}, "notes_on_the_results": {"notes": ["In μΩ cm, the resistivity is 1207 times the transport coupling, λ_tr, over the square of the plasma energy in eV, times 0.91 for how fully 300 K excites the phonons, and times 0.98 for the rest: the current favours the states that scatter least, and the bands change within kT of the Fermi level. The rise with temperature and the value at 77 K are by Ziman's formula, which at 77 K lay 10 to 80% above the full Boltzmann equation in our tests.", "The wire is a square one along a, the best of three directions at right angles, whose walls scatter every electron diffusely. Wires in other directions may differ: in our two tests on cubic metals, they gave up to 7% more in NiAl, and about twice as much in ReO₃.", "The mean free path isn't scaled to the converged plasma energy, and its convergence with the mesh for the Fermi surface wasn't checked. With an eighth of the points on the mesh for the Fermi surface, the resistivity comes out 8% lower, and changes by up to 9% along single directions, and the wire's differs by 11%. That is usually mostly the coarser mesh's own error, and no error bar. The full mesh's density of states is within 3% of the converged one. The phonons' own mesh wasn't refined. At q = (0, 0.5, 0), q = (0, 0.5, 0.5), q = (0.5, 0.5, 0) and q = (0.5, 0.5, 0.5) in the reciprocal axes of the cell that is given, where a distortion would double the primitive cell, the phonons are merely interpolated, so an instability there could be missed."]}, "run_times": {"this_property": ["r²SCAN single point, 2 runs (12 atoms): 8 s (72 k-points) and 30 s (588 k-points) on 4 vCPUs (AMD EPYC).", "r²SCAN relaxation (12 atoms, 252 k-points, 5 steps): 10 s on 16 vCPUs (AMD EPYC).", "r²SCAN DFPT electron–phonon coupling with its ground state, Boltzmann resistivity and Eliashberg equations (12 atoms, 216 k-points, 8-point q-mesh, 4,096-point fine k- and q-mesh): 64 min on 60 vCPUs (Intel Xeon).", "Together these used 64 vCPU-hours."]}}